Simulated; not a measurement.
{"formula": "SrCu2SiS4", "space_group": "I-42m", "property": "Pockels effect", "method": {"name": "r²SCAN perturbation theory for χ⁽²⁾, the Raman tensors, the Born charges and the vibrations at Γ, in a clamped cell at 0 K and at low optical frequency", "program": "The DFT code, with our own scripts for combining those by Veithen, Gonze and Ghosez's formula", "known_error": "In our tests on ten bulk crystals with gaps over 1.5 eV in r²SCAN, a main entry was typically 16% from the measured one and 0.6 to 1.3 times it, but three or four times off against films of AlN and GaN, and other entries were rougher."}, "notes": ["r is in Voigt's notation, with x, y and z along a, b and c. Symmetry gives the entries that aren't listed, and all change sign in the inverted crystal.", "Each largest value is over all polarisations of the light and directions of the field. The field's sense, which isn't given, is the one that makes r positive, and its parts' signs follow that.", "A field E changes the refractive index n by −n³rE/2.", "Copper's filled 3d levels lie too high in r²SCAN, which often makes the gap far too narrow, so the electrons' response may be several times too large.", "A direction in square brackets is a lattice vector's.", "The remaining notes are on the crystal's structure and ground state.", "r²SCAN puts Cu's and Ag's filled d levels too high, so such a compound's gap is typically 0.6 to 1.1 eV too narrow, and can close."], "structure": {"cell": {"a": 6.21, "c": 8.189}, "sites": [["Sr", "2a", 0, 0, 0], ["Cu", "4d", 0, 0.5, 0.25], ["Si", "2b", 0, 0, 0.5], ["S", "8i", 0.1953, 0.1953, 0.3467]], "relaxed_in": "r²SCAN", "starting_structure": "a calculated one from the Alexandria database"}, "values": {"largest_r_pm_per_V": 1.73, "largest_n3r_pm_per_V": 26.3, "largest_n3r_over_the_permittivity_along_the_field_pm_per_V": 2.6, "of_the_largest_r": {"light_polarised": "along [111]", "field": "at θ = 77° from z and φ = 45° from x", "electrons_part_pm_per_V": 0.06, "ions_part_pm_per_V": 1.67, "clamped_permittivity_along_the_field": 10.1, "vibrations_that_give_most": [{"frequency_cm-1": 162, "part_pm_per_V": 0.82, "kinetic_energy": "42% on S, 25% on Cu, 17% on Sr and 16% on Si"}, {"frequency_cm-1": 275, "part_pm_per_V": 0.72, "kinetic_energy": "78% on S and 17% on Si"}]}, "r_pm_per_V": {"r41": 1.69, "r63": 0.71}, "electrons_parts_pm_per_V": {"r41": 0.06, "r63": 0.05}, "ions_parts_pm_per_V": {"r41": 1.63, "r63": 0.66}, "refractive_indices_for_light_polarised": {"across c": 2.581, "along c": 2.364}}, "ground_state": {"method": "r²SCAN", "program": "dft", "energy_above_hull_meV_per_atom": 31, "magnetic_order": "none"}, "notes_on_the_results": {"notes": ["The electrons' response keeps r²SCAN's own gap, which is about 1.7 eV on its k-mesh, though a mesh can miss the band edges. The cell is clamped, as above its acoustic resonances, so the part that a piezoelectric strain adds is left out.", "The product n³r is largest for about the same light and field as r.", "The ratio of n³r to the clamped permittivity along the field is largest for about the same light and field as r."]}, "run_times": {"this_property": ["r²SCAN DFPT Raman tensors and χ⁽²⁾ with their ground state (8 atoms, 4×4×4 k-mesh, 6×6×6 k-mesh for the density and further k-points of its own for the field's response): 66 s on 16 vCPUs (AMD EPYC).", "r²SCAN DFPT Γ-point phonons, permittivity and Born charges with their ground state (8 atoms, 5×5×5 k-mesh, further k-points of its own for the field's response): 23 s on 16 vCPUs (AMD EPYC).", "Together these used 24 vCPU-minutes."]}}